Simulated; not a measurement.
{"formula": "ZrSnO4", "space_group": "C2/c", "property": "electronic permittivity and Born charges", "method": {"name": "HSE06 perturbation theory, with the ions held, on the structure from r²SCAN", "program": "dft", "known_error": "In our tests of HSE06 on 19 crystals without moments, the electronic permittivity was typically 2% from the measured one, and at worst 35% too low."}, "notes": ["The indices and the reflectance, at normal incidence, hold well below the gap and above the vibrations, and the polarisability is by Clausius and Mossotti's relation. A single permittivity is a mean over directions, and the single index and the reflectance follow from the mean electronic permittivity. The principal indices are listed lowest first, and the birefringence is their spread.", "Tensors have x along a and y in the plane of a and b, and a Born tensor is that of the atom at its site's listed position, with a row for each direction of the field. An element's sites are numbered in the structure's order.", "The structure's stability wasn't tested in HSE06.", "The values leave out spin–orbit coupling.", "The remaining notes are on the crystal's structure and ground state.", "The gap in r²SCAN is typically 20 to 30% too narrow, by our tests."], "caution": "The crystal's structure or ground state is in some doubt; see the notes after the results.", "structure": {"cell": {"a": 6.844, "b": 10.61, "c": 5.061, "beta": 131.5}, "sites": [["Zr", "4e", 0, 0.1366, 0.25], ["Sn", "4e", 0, 0.5978, 0.25], ["O", "8f", 0.1783, 0.2851, 0.6601], ["O", "8f", 0.2432, 0.031, 0.7441]], "relaxed_in": "r²SCAN", "starting_structure": "a calculated one from the Alexandria database"}, "values": {"electronic_permittivity": 4.43, "refractive_index": 2.1, "principal_refractive_indices": [2.065, 2.094, 2.155], "birefringence": 0.09, "reflectance_below_the_gap": 0.127, "electronic_polarisability_Å3_per_formula_unit": 8.76, "electronic_permittivity_tensor": [[4.63, 0, 0.05], [0, 4.26, 0], [0.05, 0, 4.4]], "born_charges_e": [{"site": "Zr", "mean": 5.29, "tensor": [[5.33, 0, 0.56], [0, 5.16, 0], [0.55, 0, 5.39]]}, {"site": "Sn", "mean": 4.31, "tensor": [[4.65, 0, -0.34], [0, 4.06, 0], [-0.34, 0, 4.22]]}, {"site": "O1", "mean": -2.4, "tensor": [[-2.92, -0.09, -0.07], [0.08, -2.33, -0.61], [-0.09, -0.64, -1.96]]}, {"site": "O2", "mean": -2.4, "tensor": [[-2.07, -0.14, -0.04], [0.02, -2.27, 0.42], [-0.01, 0.32, -2.85]]}]}, "ground_state": {"method": "r²SCAN", "program": "dft", "energy_above_hull_meV_per_atom": 67, "magnetic_order": "none"}, "notes_on_the_results": {"notes": ["The remaining notes are on the crystal's structure and ground state.", "Another structure of this formula, one from Alexandria in space group Cmmm, lies 26 meV per atom below the crystal."]}, "run_times": {"this_property": ["HSE06 single point (12 atoms, 3×3×3 k-mesh): 7 s on 16 vCPUs (AMD EPYC).", "HSE06 DFPT permittivity and Born charges with their ground state (12 atoms, 3×3×3 k-mesh, further k-points of its own for the field's response): 37 s on 16 vCPUs (AMD EPYC).", "Together these used 12 vCPU-minutes."]}}